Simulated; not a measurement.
{"formula": "C16H17N", "space_group": "P2_1", "property": "band gap", "method": {"name": "HSE06, without phonons or spin–orbit coupling, but for the values that name the coupling", "program": "dft", "known_error": "In our tests on crystals of molecules or rare-gas atoms, HSE06's gap was 2 to 4.6 eV narrower than our G₀W₀'s and 3.8 narrower than one measured band gap, though 0.3 above one edge of absorption."}, "notes": ["Coordinates of k are in the reciprocal axes of the conventional cell."], "values": {"band_gap_eV": 4.98, "gap_type": "direct", "valence_top_at": "zone-boundary point k = (0.5, 0, 0)", "conduction_bottom_at": "zone-boundary point k = (0.5, 0, 0)", "least_direct_gap_eV": 4.98, "band_gap_with_spin_orbit_eV": 4.98}, "structure": {"cell": {"a": 7.633, "b": 8.63, "c": 9.474, "beta": 98.39}, "sites": [["C", "2a", 0.004, 0, 0.3395], ["C", "2a", 0.034, 0.8185, 0.6941], ["C", "2a", 0.1172, 0.2577, 0.3863], ["C", "2a", 0.1389, 0.0978, 0.4027], ["C", "2a", 0.1463, 0.5609, 0.7421], ["C", "2a", 0.1656, 0.7202, 0.76], ["C", "2a", 0.1899, 0.1858, 0.9157], ["C", "2a", 0.2451, 0.1041, 0.0407], ["C", "2a", 0.2832, 0.1734, 0.8003], ["C", "2a", 0.2814, 0.6374, 0.2854], ["C", "2a", 0.3065, 0.03, 0.4749], ["C", "2a", 0.3953, 0.0108, 0.0497], ["C", "2a", 0.4334, 0.0802, 0.8088], ["C", "2a", 0.4643, 0.5626, 0.3154], ["C", "2a", 0.4781, 0.0652, 0.4231], ["C", "2a", 0.489, 0.9995, 0.9351], ["H", "2a", 0.0193, 0.8756, 0.3529], ["H", "2a", 0.0495, 0.9428, 0.706], ["H", "2a", 0.0733, 0.259, 0.9079], ["H", "2a", 0.1714, 0.1127, 0.1297], ["H", "2a", 0.2207, 0.3336, 0.4371], ["H", "2a", 0.2103, 0.622, 0.3767], ["H", "2a", 0.2032, 0.5853, 0.1918], ["H", "2a", 0.2486, 0.484, 0.793], ["H", "2a", 0.2389, 0.2345, 0.7016], ["H", "2a", 0.282, 0.7675, 0.825], ["H", "2a", 0.2964, 0.9134, 0.517], ["H", "2a", 0.2942, 0.7613, 0.2661], ["H", "2a", 0.3957, 0.4244, 0.0573], ["H", "2a", 0.4386, 0.9447, 0.1459], ["H", "2a", 0.4253, 0.472, 0.5714], ["H", "2a", 0.4462, 0.4372, 0.3319], ["H", "2a", 0.4784, 0.1463, 0.3355], ["N", "2a", 0.4383, 0.1315, 0.5555]], "relaxed_in": "r²SCAN+rVV10", "starting_structure": "a measured one from the Crystallography Open Database"}, "ground_state": {"method": "r²SCAN+rVV10", "program": "dft", "energy_above_hull_meV_per_atom": 169, "band_gap_eV": 4.11, "magnetic_order": "none"}, "notes_on_the_results": {"notes": ["The valence bands are as high at the zone-boundary point k = (0.5, 0, −0.5), to within 0.01 eV.", "Spin–orbit coupling doesn't change the gap in r²SCAN on this structure, and so is taken not to change HSE06's.", "The remaining notes are on the crystal's structure and ground state.", "Its volume ends 6% smaller than in the measured structure from which it began. The calculation leaves out thermal and zero-point expansion."]}, "run_times": {"this_property": ["HSE06 single point with band energies (68 atoms, 12 k-points, bands at 6 k-points): 43 s on 16 vCPUs (AMD EPYC).", "r²SCAN single point, 2 runs (68 atoms): 12 s (3×3×3 k-mesh) and 18 s (60 k-points) on 16 vCPUs (AMD EPYC).", "r²SCAN single point with band energies, 3 runs (68 atoms, 3×3×3 k-mesh): from 13 s (bands at 10 k-points) to 71 s (bands at 70 k-points) on 16 vCPUs, summing to 1.9 min.", "r²SCAN+SOC single point with band energies (68 atoms, 3×3×3 k-mesh, with a search for the band edges over many further k-points): 2.2 min on 16 vCPUs (AMD EPYC).", "Together these used 86 vCPU-minutes.", "Of these, the runs added for a study of the band edges with spin–orbit coupling (methods run: r²SCAN, r²SCAN+SOC) used 75 vCPU-minutes.", "A calculation may also rest on runs that weren't added for it."]}}